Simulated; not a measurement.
{"material": "amorphous SiO₂/largely crystalline HfO₂ with an oxide layer of 50% Y and 50% Zr", "family": "dipole layers between amorphous silica and largely crystalline hafnia", "design": {"dopant": "Y", "codopant": "Zr", "share": 50}, "added_cations_1e14_per_cm2": {"Y": 3.63, "Zr": 3.63}, "method": "Learned potentials made this structure. NEP89 quenched the two films, and PET-MAD relaxed them, and then, with every mass set to 25 u, melted the middle of the stack at 5000 K, held it at 3200 K for 4.5 ps, cooled it to 1400 K in 9 ps and then to 100 K, and relaxed it. r²SCAN at 500 eV (PAW, Γ point, dipole correction) then relaxed it for up to 12 steps, towards 0.12 eV/Å. Atoms tagged 0 stayed where the potentials put them, and those tagged 2 moved as one body. The undoped stacks' and crystalline oxides' values were calculated beforehand in the DFT code, with the same PAW files. A threshold shift is the vacuum step of a blank, which is the same stack with a layer of HfO₂, less this stack's.", "check_against_measurements": "This method missed its check: for six elements, differences between mean shifts were 0.32 V off, where 0.25 was allowed and predicting no change gives 0.44. That supports a large change's direction, and not its size. The other quantities are unchecked. Measured with Y alone, in other stacks: −0.14 V for 0.1 nm of its oxide, and −0.22 V for 0.7 nm (Zheng et al., IEEE Transactions on Electron Devices, 2022). No measured shift was compared for Zr.", "limits": "There is no silicon channel, gate metal or fixed charge, and the layer was put at the interface by hand. The potentials have no explicit long-range electrostatics. PET-MAD's energies favour large dipoles more than r²SCAN's do, so it probably exaggerates differences between layers. The slab's free faces can set its gap. The melt's height is fixed by an assumed volume for each oxide, which the added thickness mostly repeats.", "note": "This is one small glass. Its step scatters from glass to glass by 0.6 to 1.2 V, depending on the layer, so only the mean of many is a prediction. A state's shares are as the DFT code divides it among the atoms, and another division would give other shares.", "zero_of_the_shifts": "The blank only adds HfO₂ to HfO₂, which should shift nothing, yet its vacuum step lies 0.26 ± 0.05 V from that of the stack with no layer, for an unknown cause. So the zero of these shifts is unsure by about that much, and those from the blank were mostly more negative than the measured ones.", "threshold_shift_of_all_cells_V": {"mean": -0.286, "standard_error": 0.068, "cells": 128, "mean_from_the_stack_with_no_layer": -0.021}, "r2SCAN": {"vacuum_step_hafnia_less_silica_eV": -1.949, "slab_gap_eV": 4.287, "highest_filled_state_shares": {"O": 0.95, "Si": 0.02, "Hf": 0.02, "Zr": 0.01, "Y": 0.0}, "lowest_empty_state_shares": {"O": 0.39, "Si": 0.0, "Hf": 0.33, "Zr": 0.26, "Y": 0.02}, "threshold_shift_V": 0.597, "largest_force_left_eV_per_angstrom": 1.006, "dopants": {"Y": {"effective_coordination_number": 4.86, "oxygen_bond_angstrom": 2.26, "share_of_its_oxygens_on_Si": 0.35, "share_of_its_oxygens_on_Hf": 0.71}, "Zr": {"effective_coordination_number": 5.7, "oxygen_bond_angstrom": 2.096, "share_of_its_oxygens_on_Si": 0.26, "share_of_its_oxygens_on_Hf": 0.74}}, "Si_O_Si_bridges": 42, "oxygens_on_one_Si": 11, "O_O_bonds": 0}, "structure_from_the_learned_potentials": {"cell_angstrom": [10.5, 10.5, 29.0], "elements": "O O O O Si O O Si O Si O Si O O O O O Si Si O O Si Si Si O Si O O O Si O O O Si Si O O O Si O Si O O Si O Si O O Si O O O O O Si O O O O O O Si O Si Si O O O Si O O Si O O Hf O O O O O Hf O Hf Hf O O O Hf Hf O Hf Hf O O Hf Hf O O O O O O O O O Hf O O Hf Hf O O O O O O O Hf O O O Hf Hf Hf O Hf Hf O O O Hf O O O Hf O O O Hf O Hf O Hf O Zr Y O O Zr Zr Y O O O O O Zr Y O O O O Y O O O", "tags": "1110101011001110101010100111111101010000011100000000000110011100111100011122121222121121222221111111221212212122121121211121112222122112211121221111111111111111111111", "positions_angstrom": [[3.119, 7.916, 14.262], [7.82, 8.376, 9.664], [9.66, 2.689, 11.9], [5.884, 2.443, 5.523], [0.415, 1.805, 11.408], [0.564, 1.267, 5.438], [7.029, 2.076, 12.144], [8.22, 1.629, 8.323], [8.793, 6.102, 9.549], [3.078, 5.867, 10.183], [4.979, 0.571, 7.289], [3.121, 4.092, 7.706], [6.737, 9.573, 11.838], [0.473, 8.983, 9.913], [1.396, 8.585, 12.426], [8.508, 2.124, 5.284], [9.258, 8.651, 11.915], [9.2, 8.319, 5.901], [1.617, 8.23, 9.042], [8.0, 7.351, 5.295], [5.45, 0.675, 9.97], [5.835, 0.018, 8.542], [6.398, 6.421, 13.122], [1.862, 1.843, 8.801], [3.276, 1.653, 5.655], [4.327, 8.013, 8.989], [8.335, 2.024, 9.847], [3.504, 4.938, 8.969], [9.747, 5.893, 12.195], [2.585, 9.226, 13.428], [7.771, 4.324, 11.164], [1.763, 6.732, 9.718], [7.012, 6.582, 7.572], [8.604, 5.719, 11.126], [3.934, 6.487, 6.193], [3.046, 8.972, 9.271], [9.583, 1.3, 7.52], [5.411, 6.386, 5.499], [4.66, 1.943, 6.473], [0.157, 7.94, 5.251], [6.974, 6.236, 5.97], [0.17, 0.296, 11.879], [3.048, 2.239, 9.832], [8.179, 2.739, 11.267], [1.915, 0.639, 7.709], [9.534, 1.0, 5.917], [1.792, 3.168, 7.838], [2.84, 7.321, 5.334], [8.152, 7.243, 8.532], [7.395, 0.229, 8.135], [2.162, 9.77, 5.448], [4.149, 7.168, 7.635], [7.429, 4.682, 5.652], [3.195, 5.057, 6.418], [1.643, 8.293, 5.831], [5.426, 1.426, 14.006], [4.314, 6.959, 10.255], [9.048, 9.944, 5.65], [7.467, 2.858, 7.565], [7.418, 5.39, 13.943], [2.805, 4.709, 11.295], [7.76, 8.532, 11.263], [4.41, 3.12, 7.562], [1.981, 0.748, 6.064], [2.998, 3.064, 11.254], [0.576, 1.734, 9.783], [5.596, 8.925, 8.702], [1.721, 2.476, 12.062], [7.337, 3.072, 5.957], [9.196, 7.953, 7.504], [1.437, 8.235, 7.428], [0.241, 9.239, 11.508], [5.948, 10.056, 16.073], [0.58, 8.73, 19.942], [2.329, 0.393, 23.321], [0.576, 6.792, 23.745], [7.553, 5.636, 19.894], [2.332, 9.64, 21.736], [9.506, 3.496, 17.869], [5.83, 9.647, 21.733], [9.328, 0.394, 23.319], [5.829, 7.12, 21.934], [9.155, 9.745, 19.582], [5.829, 0.397, 23.317], [4.168, 5.38, 19.016], [5.442, 3.821, 15.487], [5.829, 1.87, 21.927], [5.546, 1.481, 15.919], [7.58, 8.234, 22.217], [7.58, 4.352, 23.69], [5.828, 5.646, 23.322], [0.58, 2.98, 22.219], [4.08, 4.351, 23.693], [0.634, 3.435, 20.094], [7.603, 6.985, 18.355], [8.265, 1.912, 18.258], [5.17, 5.567, 12.663], [9.349, 5.933, 17.997], [2.484, 3.568, 17.917], [1.785, 5.912, 17.78], [0.579, 4.35, 23.69], [9.33, 7.115, 21.924], [5.297, 2.962, 18.015], [7.582, 6.794, 23.744], [7.59, 8.358, 20.119], [7.58, 2.984, 22.216], [2.329, 7.112, 21.931], [3.755, 9.953, 12.548], [4.078, 8.232, 22.221], [9.441, 4.629, 19.634], [7.579, 9.602, 23.692], [0.578, 9.599, 23.687], [7.693, 3.086, 19.9], [2.329, 1.863, 21.929], [6.408, 5.249, 17.713], [4.076, 8.345, 20.124], [4.077, 6.792, 23.749], [5.863, 4.359, 19.543], [9.33, 1.866, 21.929], [2.496, 5.021, 15.574], [3.987, 3.179, 20.188], [2.209, 4.776, 19.611], [4.078, 2.983, 22.218], [2.41, 7.058, 15.879], [0.534, 6.005, 19.916], [3.577, 1.934, 18.619], [2.328, 5.643, 23.322], [5.828, 4.398, 21.735], [4.078, 1.543, 23.745], [4.08, 9.601, 23.694], [0.785, 4.083, 16.486], [7.578, 1.544, 23.742], [9.326, 9.643, 21.734], [7.446, 2.193, 16.478], [5.811, 9.434, 19.61], [9.33, 4.392, 21.733], [0.579, 1.541, 23.748], [7.616, 7.029, 16.181], [2.504, 9.507, 19.504], [9.14, 8.452, 18.096], [9.329, 5.646, 23.316], [4.418, 6.725, 16.389], [0.58, 8.229, 22.216], [2.331, 4.392, 21.738], [0.389, 7.315, 18.241], [5.75, 3.586, 13.26], [3.663, 1.32, 16.647], [0.828, 2.328, 15.873], [5.343, 0.568, 11.99], [5.915, 8.101, 15.889], [1.574, 0.463, 16.44], [9.77, 0.66, 18.347], [1.933, 0.732, 18.726], [4.356, 2.598, 11.947], [9.782, 4.772, 15.338], [6.013, 8.22, 18.044], [4.252, 4.742, 16.906], [9.493, 6.574, 14.281], [1.894, 10.144, 14.548], [0.432, 7.314, 15.851], [4.337, 0.239, 19.38], [7.381, 6.895, 11.727], [7.693, 4.498, 16.091], [6.24, 7.788, 13.919], [7.354, 0.312, 19.269], [2.079, 8.626, 17.657]]}, "structure_after_r2SCAN": {"cell_angstrom": [10.5, 10.5, 29.0], "elements": "O O O O Si O O Si O Si O Si O O O O O Si Si O O Si Si Si O Si O O O Si O O O Si Si O O O Si O Si O O Si O Si O O Si O O O O O Si O O O O O O Si O Si Si O O O Si O O Si O O Hf O O O O O Hf O Hf Hf O O O Hf Hf O Hf Hf O O Hf Hf O O O O O O O O O Hf O O Hf Hf O O O O O O O Hf O O O Hf Hf Hf O Hf Hf O O O Hf O O O Hf O O O Hf O Hf O Hf O Zr Y O O Zr Zr Y O O O O O Zr Y O O O O Y O O O", "tags": "1110101011001110101010100111111101010000011100000000000110011100111100011122121222121121222221111111221212212122121121211121112222122112211121221111111111111111111111", "positions_angstrom": [[3.615, 7.202, 13.447], [7.865, 8.347, 9.682], [9.484, 2.14, 11.997], [5.884, 2.443, 5.523], [0.398, 1.705, 11.403], [0.564, 1.267, 5.438], [6.782, 2.518, 11.959], [8.22, 1.629, 8.323], [9.036, 6.142, 9.355], [3.233, 5.823, 10.226], [4.979, 0.571, 7.289], [3.121, 4.092, 7.706], [6.847, 9.482, 11.816], [0.617, 8.917, 9.978], [1.476, 8.435, 12.571], [8.508, 2.124, 5.284], [9.408, 8.842, 11.907], [9.2, 8.319, 5.901], [1.707, 8.17, 9.036], [8.0, 7.351, 5.295], [5.468, 0.696, 9.953], [5.835, 0.018, 8.542], [7.189, 6.15, 13.06], [1.862, 1.843, 8.801], [3.276, 1.653, 5.655], [4.408, 7.981, 8.989], [8.266, 1.963, 9.856], [3.521, 4.885, 8.99], [10.385, 6.024, 11.841], [3.018, 8.704, 13.228], [8.449, 4.298, 11.027], [1.907, 6.688, 9.759], [7.012, 6.582, 7.572], [9.125, 5.742, 10.924], [3.934, 6.487, 6.193], [3.124, 8.93, 9.274], [9.583, 1.3, 7.52], [5.411, 6.386, 5.499], [4.66, 1.943, 6.473], [0.157, 7.94, 5.251], [6.974, 6.236, 5.97], [0.697, 0.237, 11.915], [3.026, 2.225, 9.874], [8.182, 2.737, 11.254], [1.915, 0.639, 7.709], [9.534, 1.0, 5.917], [1.792, 3.168, 7.838], [2.84, 7.321, 5.334], [8.152, 7.243, 8.532], [7.395, 0.229, 8.135], [2.162, 9.77, 5.448], [4.149, 7.168, 7.635], [7.429, 4.682, 5.652], [3.195, 5.057, 6.418], [1.643, 8.293, 5.831], [5.99, 1.121, 13.846], [4.466, 6.913, 10.245], [9.048, 9.944, 5.65], [7.467, 2.858, 7.565], [8.413, 5.307, 13.753], [3.17, 4.646, 11.385], [7.949, 8.486, 11.28], [4.41, 3.12, 7.562], [1.981, 0.748, 6.064], [2.946, 2.998, 11.314], [0.557, 1.664, 9.775], [5.646, 8.921, 8.689], [1.471, 2.773, 11.922], [7.337, 3.072, 5.957], [9.196, 7.953, 7.504], [1.437, 8.235, 7.428], [0.45, 9.209, 11.565], [7.357, 9.82, 15.938], [1.982, 8.22, 19.674], [3.776, -0.126, 22.996], [2.024, 6.273, 23.42], [8.953, 5.096, 19.504], [3.78, 9.121, 21.411], [10.837, 2.941, 17.489], [7.277, 9.128, 21.408], [10.775, -0.124, 22.994], [7.277, 6.601, 21.609], [10.563, 9.285, 19.225], [7.276, -0.122, 22.992], [5.621, 4.92, 18.777], [6.373, 3.407, 15.444], [7.276, 1.351, 21.602], [6.7, 1.177, 15.65], [9.027, 7.715, 21.892], [9.027, 3.833, 23.365], [7.276, 5.128, 22.997], [2.028, 2.461, 21.894], [5.528, 3.832, 23.368], [2.072, 2.882, 19.746], [9.048, 6.455, 18.014], [9.459, 1.443, 17.81], [5.891, 5.326, 12.765], [10.803, 5.377, 17.68], [4.002, 3.163, 17.627], [3.407, 5.568, 17.58], [2.026, 3.831, 23.365], [10.777, 6.596, 21.599], [7.037, 2.026, 17.939], [9.03, 6.275, 23.419], [9.037, 7.886, 19.794], [9.027, 2.465, 21.891], [3.776, 6.594, 21.606], [3.935, 9.713, 12.391], [5.525, 7.713, 21.896], [10.85, 4.02, 19.286], [9.027, 9.083, 23.367], [2.025, 9.08, 23.362], [9.173, 2.569, 19.589], [3.776, 1.344, 21.604], [7.697, 4.778, 17.325], [5.498, 7.847, 19.813], [5.524, 6.274, 23.424], [7.308, 3.774, 19.172], [10.778, 1.347, 21.604], [3.751, 4.8, 15.204], [5.416, 2.737, 19.87], [3.627, 4.262, 19.337], [5.526, 2.464, 21.893], [3.557, 6.991, 15.412], [1.93, 5.433, 19.613], [4.994, 1.454, 18.345], [3.776, 5.124, 22.997], [7.276, 3.879, 21.41], [5.526, 1.024, 23.42], [5.528, 9.082, 23.369], [1.866, 3.859, 16.036], [9.025, 1.025, 23.417], [10.774, 9.124, 21.409], [8.742, 1.802, 15.951], [7.228, 8.958, 19.33], [10.777, 3.874, 21.408], [2.026, 1.022, 23.423], [8.982, 6.748, 15.854], [3.91, 9.026, 19.207], [10.574, 7.931, 17.816], [10.776, 5.127, 22.991], [5.545, 6.659, 16.006], [2.027, 7.71, 21.891], [3.779, 3.873, 21.412], [1.825, 6.796, 18.004], [5.338, 3.417, 13.465], [4.877, 0.823, 16.442], [2.196, 2.092, 15.498], [5.461, 0.468, 11.937], [7.267, 7.886, 15.747], [2.608, 0.187, 16.391], [11.031, 0.16, 17.799], [3.29, 0.311, 18.55], [4.018, 2.242, 12.224], [10.867, 4.354, 14.868], [7.402, 7.662, 17.816], [5.361, 4.774, 16.73], [10.527, 6.317, 14.033], [2.869, 9.11, 14.846], [1.664, 6.609, 15.747], [5.711, -0.29, 19.068], [7.862, 6.782, 11.607], [8.718, 3.964, 15.518], [7.022, 7.569, 13.816], [8.776, -0.183, 18.964], [3.343, 8.236, 17.382]]}, "run_times": ["melt and quench of 2 cells with the learned potential PET-MAD, 64 runs (166 atoms): 2,063 to 6,118 s each on 4 vCPUs (AMD EPYC, Intel Xeon).", "r²SCAN relaxation, 128 runs (166 atoms): 125 to 1,102 s each on 16 vCPUs (AMD EPYC, Intel Xeon).", "HSE06 single point, 4 runs (166 atoms): 423 to 1,475 s each on 16 vCPUs (AMD EPYC, Intel Xeon)."]}